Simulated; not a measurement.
{"formula": "NH4LaCl4", "space_group": "I4_1/a", "property": "refractive index and optical absorption", "method": {"name": "r²SCAN by independent particles, moved to HSE06's gap, without excitons, local fields, phonons or spin–orbit coupling", "program": "dft", "known_error": "In our tests on 54 crystals with direct gaps over 1.2 eV, it missed the refractive index measured below the gap by 3% on average, while Abbe numbers were about a quarter too high, and absorption near the edge was often only half the measured."}, "notes": ["r²SCAN misplaces the f levels of La, so the transitions from or to them are unreliable.", "The onsets rest on HSE06's gap, which is too narrow in such halides, and leave out excitons, which lower a real edge and so take back part of that error. In our tests on five, that gap lay from 1.5 eV under the measured edge of absorption to 0.3 above it.", "The remaining notes are on the crystal's structure and ground state.", "The gap in r²SCAN is typically 20 to 30% too narrow, by our tests."], "caution": "Some of these results are doubtful; see the notes after them.", "values": {"refractive_index_at_long_wavelengths": 1.71, "electronic_permittivity": 2.94, "refractive_index_at_589_nm": 1.74, "birefringence_at_long_wavelengths": 0.005, "birefringence_at_589_nm": 0.007, "abbe_number": 43, "onset_of_direct_absorption_at_1_per_μm_eV": 5.83, "onset_above_band_gap_eV": 0.16, "onset_of_direct_absorption_at_10_per_μm_eV": 6.0, "direct_absorption_at_589_nm_per_μm": 0, "efficiency_of_an_ideal_solar_cell_0.5_μm_thick_by_direct_absorption_percent": 0.0}, "structure": {"origin_choice": 2, "cell": {"a": 7.209, "c": 13.753}, "sites": [["N", "4a", 0, 0.25, 0.125], ["H", "16f", 0.081, 0.1661, 0.1677], ["La", "4b", 0, 0.25, 0.625], ["Cl", "16f", 0.2218, -0.0048, 0.5046]], "relaxed_in": "r²SCAN", "starting_structure": "a calculated one from the Open Quantum Materials Database"}, "ground_state": {"method": "r²SCAN", "program": "dft", "energy_above_hull_meV_per_atom": 20, "magnetic_order": "none"}, "notes_on_the_results": {"notes": ["Every transition is moved up by 1.55 eV, which makes the least direct gap 5.67 eV, as in HSE06. That is also its band gap.", "The transition across r²SCAN's least direct gap, at Γ, is forbidden or nearly so: its Kane energy 2|p|²/m is under 0.01 eV. The first transition at that point whose mean Kane energy is 1 eV or more lies 1.45 eV higher.", "The polarisations' onsets lie close together: their spread, from where one reaches 1 per μm to where all do, is 0.04 eV.", "Up to 13 eV, the mean ε₂, smoothed by 0.1 eV, has peaks of 1.3 at 6.2 eV and 4.8 at 9.1 eV.", "Spin–orbit coupling, which is left out, narrows the band gap by 0.08 eV, and may move the onsets by as much."]}, "run_times": {"this_property": ["HSE06 single point with band energies (20 atoms, 16 k-points, bands at 2 k-points): 15 s on 16 vCPUs (Intel Xeon).", "r²SCAN single point with independent-particle optics (20 atoms, 4×4×4 k-mesh, 143 bands, k·p interpolation between the k-points): 48 s on 4 vCPUs (AMD EPYC).", "r²SCAN single point with independent-particle optics (20 atoms, 4×4×4 k-mesh, 1 k-point for the optics, 63 empty bands): 16 s on 4 vCPUs (AMD EPYC).", "Together these used 8.3 vCPU-minutes."]}}